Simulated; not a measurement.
{"formula": "Pd3Au4Zn2", "space_group": "Immm", "property": "Mössbauer parameters", "of": {"nucleus": "197Au"}, "method": {"name": "r²SCAN", "program": "dft", "known_error": "Those of linear gold(I) were 11 to 38% too small, and those of square-planar gold(III) up to 1.9 mm/s off, most of all where the measured one is near zero."}, "notes": ["Spin–orbit coupling is left out, which can move the gradients at and beside Au. In our tests it moved some heavy elements' by next to nothing, and Bi's in Bi₂Se₃ by over half."], "structure": {"cell": {"a": 2.835, "b": 7.679, "c": 13.325}, "sites": [["Pd", "2a", 0, 0, 0], ["Pd", "4j", 0.5, 0, 0.3691], ["Au", "8l", 0, 0.3245, 0.3306], ["Zn", "4h", 0, 0.1789, 0.5]], "relaxed_in": "r²SCAN", "starting_structure": "a calculated one from the Alexandria database"}, "values": {"sites": {"Au": {"isomer_shift_mm_per_s": null, "quadrupole_splitting_mm_per_s": -0.65, "Vzz_1e21_V_per_m2": -5.59, "asymmetry": 0.76, "Vzz_axis": "at 88° to its shortest bond (to Zn)"}}}, "ground_state": {"method": "r²SCAN", "program": "dft", "energy_above_hull_meV_per_atom": 90, "magnetic_order": "none"}, "notes_on_the_results": {"notes": ["The parameters are for atoms at rest. Velocities are for the γ ray of 77.3 keV. The splitting has the sign of eQVzz, for the ground level's tabulated quadrupole moment Q of +547 mb (Stone, IAEA, INDC(NDS)-0833, 2021).", "At Au the isomer shift comes out as +0.69 mm/s.", "At Au, a coarser mesh of k-points changes the quadrupole splitting by 0.03 mm/s.", "By Löwdin's projections in the DFT code, Au's d orbitals hold 9.76 electrons, and dxy + dx²−y² − (dxz + dyz)/2 − dz² is 0.00, with z along the axis of Vzz. These counts move charge from anions to cations, so they compare only between sites with like neighbours, and to about 0.03 electron. A positive imbalance makes Vzz more positive, but uneven p orbitals, which aren't counted, often outweigh it.", "The isomer shift is against a source in Pt, from the density at the nucleus by a straight line that is fitted to the measured shifts of 12 sites. It misses those by nearly a fifth of their range, so the shift isn't given as a value."]}, "run_times": {"this_property": ["r²SCAN single point with electric field gradients (9 atoms, 3,240 k-points): 55 s on 16 vCPUs (Intel Xeon).", "r²SCAN single point with electric field gradients on a coarser k-mesh as a check (9 atoms, 1,568 k-points): 1.7 min on 4 vCPUs (Intel Xeon).", "r²SCAN single point (9 atoms, 640 k-points): 64 s on 4 vCPUs (Intel Xeon).", "Together these used 26 vCPU-minutes."]}}